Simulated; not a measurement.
{"formula": "MgSiAs2", "space_group": "I-42d", "property": "refractive index and optical absorption", "method": {"name": "r²SCAN by independent particles, moved to HSE06's gap, without excitons, local fields, phonons or spin–orbit coupling", "program": "dft", "known_error": "In our tests on 54 crystals with direct gaps over 1.2 eV, it missed the refractive index measured below the gap by 3% on average, while Abbe numbers were about a quarter too high, and absorption near the edge was often only half the measured."}, "notes": ["The onsets share the error of HSE06's gap. In our tests on 150 semiconductors to which it gave 1 to 4 eV, HSE06 missed the measured gap by 0.3 eV on average, and was up to about 1 eV too narrow in ionic ones.", "The remaining notes are on the crystal's structure and ground state.", "The gap in r²SCAN is typically 20 to 30% too narrow, by our tests."], "caution": "Some of these results are doubtful; see the notes after them.", "structure": {"cell": {"a": 5.917, "c": 10.686}, "sites": [["Mg", "4a", 0, 0, 0], ["Si", "4b", 0, 0, 0.5], ["As", "8d", 0.2865, 0.25, 0.125]], "relaxed_in": "r²SCAN", "starting_structure": "a calculated one from the Materials Project"}, "values": {"refractive_index_at_long_wavelengths": 2.93, "electronic_permittivity": 8.6, "refractive_index_at_589_nm": 3.31, "refractive_index_at_589_nm_by_polarisation": {"across c": 3.28, "along c": 3.36}, "birefringence_at_long_wavelengths": 0.031, "birefringence_at_589_nm": 0.085, "abbe_number": null, "onset_of_direct_absorption_at_1_per_μm_eV": 2.58, "onset_above_band_gap_eV": 0.77, "onset_of_direct_absorption_at_10_per_μm_eV": 2.93, "direct_absorption_at_589_nm_per_μm": 0.0071, "efficiency_of_an_ideal_solar_cell_0.5_μm_thick_by_direct_absorption_percent": 7.5}, "measured": ["The measured optical gap is 1.83 eV, at an unstated temperature, taken here to be of the form with space group I-42d (quoted by Zhang et al., 2023).", "A measured optical gap includes the effect of vibrations, which usually narrow it, by as much as 1 eV in the widest gaps. The exciton's binding lowers it too, and only some calculations include that. It can lie above a calculated one where the gap is indirect or forbidden, or where it is read from a Tauc plot, which depends on the kind of transition that is assumed."], "ground_state": {"method": "r²SCAN", "program": "dft", "energy_above_hull_meV_per_atom": 0, "magnetic_order": "none"}, "notes_on_the_results": {"notes": ["Every transition is moved up by 0.29 eV, which makes the least direct gap 1.81 eV, as in HSE06. That is also its band gap.", "The transition across r²SCAN's least direct gap, at Γ, is forbidden or nearly so: its Kane energy 2|p|²/m is under 0.01 eV. The first transition at that point whose mean Kane energy is 1 eV or more lies 0.67 eV higher.", "Direct absorption that is under 1 per μm, but can still matter in a thick piece, begins at the least direct gap of 1.81 eV.", "Some polarisation reaches 1 per μm at 2.51 eV, and at 2.75 eV all of them do, a spread of 0.23 eV. By axis, it is first reached at 2.75 eV across c and 2.51 eV along c.", "Up to 9 eV, the mean ε₂, smoothed, has peaks of 12 at 3.6 eV and 17 at 4.9 eV.", "Light of 589 nm lies above the direct gap, so the index there is the real part of a complex one, which we haven't tested and which can change fast with the wavelength. The mean index rises by 0.4390 from 656 to 486 nm, for an Abbe number of 5.3, which doesn't count, since the crystal absorbs at or near those wavelengths.", "Sunlight (AM1.5G) offers 19.5 mA/cm² above the band gap of 1.81 eV, of which a film 500 nm thick on a mirror, with no reflection at its front, absorbs 5.5. With only the radiative loss of a perfect absorber with that gap, a film's efficiency would be 7.5%."]}, "run_times": {"this_property": ["HSE06 single point with band energies (8 atoms, 75 k-points, bands at 3 k-points): 28 s on 16 vCPUs (AMD EPYC).", "r²SCAN single point with independent-particle optics, 2 runs (8 atoms, 5×5×5 k-mesh): 6 s (1 k-point for the optics, 15 empty bands) and 43 s (36 empty bands) on 4 vCPUs (AMD EPYC).", "Together these used 11 vCPU-minutes."]}}